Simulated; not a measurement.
{"formula": "Mn3Pt7", "space_group": "C2/m", "property": "orbital make-up of the electronic states", "method": {"name": "r²SCAN, with Löwdin's projections of the states", "program": "our DFT code", "known_error": "In our tests on 61 crystals, our DFT code and VASP agreed within 0.05 eV on a centre and 1 point on a share nine times in ten, but another choice of orbitals often changes a share by 10 to 60% of itself, and typically moves a centre by 0.1 eV, or by 0.3 for an early metal's d and 0.7 for a metal's p."}, "notes": ["Our DFT code projects the states on free atoms' orbitals, made orthogonal by Löwdin's method, and our own script averages over energy, so counts and shares are approximate.", "A shell's centre is the mean energy of the middle 80% of its filled states, over all its element's atoms, and its marks are the means around their 10% and 90% points. Its count includes its share of the bonds, so a formally empty shell has one too.", "Energies are from the Fermi level, and states are counted down to −12 eV. A shell may have gaps between its marks, so its centre is a mean and needn't be a level. Weight in a distant band can pull a mark far out, and the centre too.", "Densities of states are of both spins, and are converged to about 5%, except beside narrow peaks and in dips. Those at the Fermi level are averaged over about 0.1 eV, so beside a steep edge they take in its tail.", "The rest of the states lies in shells that aren't named, such as most elements' outer s, or in no orbital, as between the atoms. Most metals' empty p shells aren't projected on, so their neighbours' counts and shares take in part of that weight.", "These states are calculated without spin–orbit coupling, which would split Pt 5d.", "The remaining notes are on the crystal's structure and ground state.", "r²SCAN can give a metal moments that are too large, or that the real one lacks, and can choose the wrong order."], "structure": {"cell": {"a": 14.162, "b": 3.913, "c": 5.518, "beta": 102.01}, "sites": [["Mn", "2a", 0, 0, 0], ["Mn", "4i", 0.1982, 0, 0.6058], ["Pt", "2c", 0, 0, 0.5], ["Pt", "4i", 0.2011, 0, 0.1067], ["Pt", "4i", 0.3967, 0, 0.695], ["Pt", "4i", 0.4007, 0, 0.1978]], "relaxed_in": "r²SCAN", "starting_structure": "a calculated one from the Alexandria database"}, "values": {"filled_shells": {"Mn 3d": {"electrons_per_atom": 5.5, "centre_eV": -3.03, "lower_mark_eV": -5.3, "upper_mark_eV": -1.1}, "Pt 5d": {"electrons_per_atom": 9.0, "centre_eV": -3.45, "lower_mark_eV": -5.9, "upper_mark_eV": -1.0}}, "states_at_the_fermi_level_per_eV_per_atom": 0.66, "mean_states_per_eV_per_atom_in_ranges_from_the_fermi_level": {"−1.5 to 0 eV": 1.0, "−0.3 to 0 eV": 0.7, "0 to 0.3 eV": 0.6, "0 to 1.5 eV": 0.38}, "shares_at_the_fermi_level_percent": {"Pt 5d": 75, "Mn 3d": 10, "the rest": 15}, "states_at_the_fermi_level_per_eV_per_atom_of_its_element": {"Mn 3d": 0.23, "Pt 5d": 0.71}}, "ground_state": {"method": "r²SCAN", "program": "our DFT code", "energy_above_hull_meV_per_atom": 21, "magnetic_order": "antiferromagnetic"}, "notes_on_the_results": {"notes": ["Within 1.5 eV of the Fermi level the density of states, per eV and atom and averaged over about 0.1 eV, is highest (1.35) at the lower end of that range. Within 1.5 eV of the Fermi level it is lowest (0.27) at +1.35 eV."]}, "run_times": {"this_property": ["Our DFT code, r²SCAN single point with density of states (20 atoms, 400 k-points, 1,734-point k-mesh for the density of states, spin-polarised): 6.0 min on 16 vCPUs (AMD EPYC)."]}}